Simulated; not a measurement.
{"formula": "Co2NiGe2", "space_group": "Pmma", "property": "magnetic ground state among collinear orders", "method": {"name": "r²SCAN", "program": "dft", "known_error": "On metals of V to Ni other than oxides and halides in our tests, it told rightly whether a magnet has a net moment or is an antiferromagnet in 82 of 96, made strong magnets' net moments 14% too large on average, and gave moments to 13 of 22 that have no magnetic order. Its competing phases and elements may have used any of our builds. Put on one zero, their energies agreed within 0.13 meV per atom in nine of ten, but about one magnetic run in fifty ended in another state."}, "notes": ["The moments are spins alone, and a site's is that within a sphere whose radius is about 0.4 of its atom's shortest bond.", "A label such as Co1 counts that element's sites, in the structure's order.", "The polarisation is averaged over about 0.1 eV.", "Moments that are too large can reverse the polarisation's sign, as they do in iron.", "r²SCAN puts the magnetic metals Cr, Fe and Co too low in energy beside many of their compounds, so one that has been made can seem unstable, most of all where that element is among its competing phases.", "In our tests r²SCAN made most magnetic metals' net moments too large, a few by over half. A weak moment can be several times too large, and even a large one may not be real."], "caution": "Some of these results are doubtful; see the notes after them.", "values": {"magnetic_order": "ferromagnetic", "kind_of_order_is_decided_in_this_method": true, "net_moment_μB_per_formula_unit": 0.74, "magnetisation_T": 0.14, "site_moments_μB": {"Co1": 0.18, "Co2": 0.59, "Ni": 0.07}, "spin_polarisation_at_fermi_level_percent": 6, "list_of_orders": [{"order": "parallel spins", "energy_meV_per_magnetic_atom": 0}, {"order": "spins opposed in none of the Co2–Co2 pairs at 3.27 Å, all of the Co1–Co1 pairs at 3.77 Å, 2/3 of the Co1–Co2 pairs at 4.55 Å and none of the Co2–Co2 pairs at 5.09 Å", "energy_meV_per_magnetic_atom": 9.6}, {"order": "spins opposed in half of the Co2–Co2 pairs at 3.27 Å, none of the Co1–Co1 pairs at 3.77 Å, 1/3 of the Co1–Co2 pairs at 4.55 Å and half of the Co2–Co2 pairs at 5.09 Å (0.3 to 0.6 μB on only 3/4 of the Co)", "energy_meV_per_magnetic_atom": 15.0}]}, "structure": {"cell": {"a": 4.927, "b": 3.773, "c": 6.598}, "sites": [["Co", "2a", 0, 0, 0], ["Co", "2e", 0.25, 0, 0.3374], ["Ni", "2d", 0, 0.5, 0.5], ["Ge", "2e", 0.25, 0, 0.6902], ["Ge", "2f", 0.25, 0.5, 0.1299]], "relaxed_in": "r²SCAN", "starting_structure": "a calculated one, made by putting other elements into a structure from the Materials Project or the Crystallography Open Database and relaxing it with the learned potential PET-OMat"}, "ground_state": {"method": "r²SCAN", "program": "dft", "energy_above_hull_meV_per_atom": 29}, "notes_on_the_results": {"notes": ["By their coarse meshes of k-points, the list's energies can be several meV off.", "This is the lowest state found from 13 collinear starts. The list's distances and energies, per magnetic atom, are from rougher runs with fewer k-points, on the structure relaxed from parallel spins. With the two compared states relaxed and with the full k-points, the best other state lies 7.1 meV per magnetic atom higher. The list leaves out further states, from +18.1 up. The atoms that count as magnetic here are half of the Co."]}}